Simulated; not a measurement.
{"formula": "Na2Y3(TeO3)4Cl3", "space_group": "C2/c", "property": "spin–orbit splittings at the band edges", "method": {"name": "r²SCAN with spin–orbit coupling", "program": "dft", "known_error": "In our tests on 11 semiconductors with no atom heavier than tellurium, r²SCAN's split-off energies were typically 5% under the measured ones (in Carrier and Wei, arXiv:cond-mat/0403409), while its gaps are usually too narrow, and its spin splittings have had only one test against measurement (Sakano et al., arXiv:1205.3005)."}, "notes": ["The bands, and so the gap, were made self-consistent with spin–orbit coupling, with no atom moved.", "The crystal has an inversion, which with time reversal keeps every level twofold, so no band's spins are split.", "Coordinates of k are in the reciprocal axes of the conventional cell.", "The remaining notes are on the crystal's structure and ground state.", "The gap in r²SCAN is typically 20 to 30% too narrow, by our tests."], "structure": {"cell": {"a": 23.866, "b": 5.535, "c": 16.63, "beta": 133.95}, "sites": [["Na", "8f", 0.1648, 0.2126, 0.0682], ["Y", "4e", 0, 0.7508, 0.25], ["Y", "8f", 0.001, 0.2505, 0.0852], ["Te", "8f", 0.133, 0.2022, 0.6972], ["Te", "8f", 0.1355, 0.3027, 0.404], ["Cl", "4c", 0.25, 0.25, 0], ["Cl", "8f", 0.2484, 0.2449, 0.6672], ["O", "8f", 0.067, 0.0778, 0.7117], ["O", "8f", 0.0689, 0.4448, 0.5909], ["O", "8f", 0.0708, 0.4263, 0.2574], ["O", "8f", 0.074, 0.0517, 0.3864], ["O", "8f", 0.0847, 0.0174, 0.0769], ["O", "8f", 0.0864, 0.4815, 0.9274]], "relaxed_in": "r²SCAN", "starting_structure": "a calculated one from the Materials Project"}, "values": {"r²SCAN_gap_without_the_coupling_eV": 3.95, "r²SCAN_gap_with_the_coupling_eV": 3.91, "valence_top_at": "zone-boundary point k = (0.5, 0.5, −0.5)", "conduction_bottom_at": "zone-boundary point k = (0.5, 0.5, −0.5)", "valence_spin_splitting_meV": 0, "valence_spin_splitting_coefficient_α_eV_Å": 0, "conduction_spin_splitting_meV": 0, "conduction_spin_splitting_coefficient_α_eV_Å": 0}, "ground_state": {"method": "r²SCAN", "program": "dft", "energy_above_hull_meV_per_atom": 0, "magnetic_order": "none"}, "notes_on_the_results": {"notes": ["Without the coupling, neither edge is a threefold level that lies clear of the other bands, so no split-off energy is given."]}, "run_times": {"this_property": ["r²SCAN+SOC single point with band energies (48 atoms, 12 k-points, with a search for the band edges over many further k-points): 39 s on 16 vCPUs (AMD EPYC)."]}}